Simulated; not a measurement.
{"formula": "NbVSi", "space_group": "Pnma", "property": "plasma frequency and Fermi velocity", "method": {"name": "r²SCAN", "program": "The DFT code and BoltzTraP2 26.3.1", "known_error": "In our tests on 28 metals, its plasma frequencies missed the measured ones by 13% in the median and were mostly too high, most of all in the magnets Fe and FeSn, at 1.7 and 2.6 times the measured."}, "notes": ["BoltzTraP2 interpolated the bands from 500 irreducible k-points. The sums over the Fermi surface are at 300 K, without spin–orbit coupling. The plasma frequency is Drude's, unscreened. All electrons are taken to have one mean free path λ, which isn't calculated. Correlations that make electrons heavier are left out."], "values": {"plasma_frequency_eV": 3.12, "rms_fermi_velocity_1e5_m_per_s": 3.83, "resistivity_times_mean_free_path_1e-16_ohm_m2": 20.1, "lowest_plasma_frequency_eV": 2.7, "highest_plasma_frequency_eV": 3.41, "resistivity_times_mean_free_path_along_best_axis_1e-16_ohm_m2": 16.9, "resistivity_times_mean_free_path_along_worst_axis_1e-16_ohm_m2": 25.7}, "structure": {"cell": {"a": 6.535, "b": 3.397, "c": 7.916}, "sites": [["Nb", "4c", 0.0465, 0.25, 0.1686], ["V", "4c", 0.1291, 0.25, 0.5604], ["Si", "4c", 0.2526, 0.25, 0.862]], "relaxed_in": "r²SCAN", "starting_structure": "a calculated one from the Open Quantum Materials Database"}, "ground_state": {"method": "r²SCAN", "program": "dft", "energy_above_hull_meV_per_atom": 0, "magnetic_order": "none"}, "notes_on_the_results": {"notes": ["The plasma frequency is 3.41 eV along a, 3.21 along c and 2.70 along b, with a root mean square of 3.12. On their own k-mesh, these sums have 0.37 states per eV and atom at the Fermi level.", "The resistivity times λ is 16.9 × 10⁻¹⁶ Ω m² along a, 19.7 along c and 25.7 along b, with a harmonic mean of 20.1."]}, "run_times": {"this_property": ["r²SCAN single point with band energies, 5 runs (12 atoms, 270 k-points): from 9 s (bands at 84 k-points) to 14 s (bands at 500 k-points) on 16 vCPUs (AMD EPYC), summing to 62 s.", "BoltzTraP2, band interpolation and Boltzmann transport, 3 runs (12 atoms): from 3 s (8 bands, 84 irreducible k-points) to 5 s (8 bands, 500 irreducible k-points) on 4 vCPUs (AMD EPYC), summing to 11 s.", "Together these used 17 vCPU-minutes."]}}